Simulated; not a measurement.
{"formula": "Rb2K2OsO4", "space_group": "C2/m", "property": "magnetic ground state among collinear orders", "method": {"name": "r²SCAN", "program": "dft", "known_error": "On insulators without a U in our tests, it told rightly whether a magnet has a net moment or is an antiferromagnet in 124 of 135, missed measured ordered moments by 0.4 μB on average, and gave an order to 9 of 22 that really have none. Its competing phases and elements may have used any of our builds. Put on one zero, their energies agreed within 0.13 meV per atom in nine of ten, but about one magnetic run in fifty ended in another state."}, "notes": ["The moments are spins alone, and a site's is that within a sphere whose radius is about 0.4 of its atom's shortest bond. That holds only a third to three quarters of a 4d or 5d ion's spin.", "The values with spin–orbit coupling rest on a further run, with no atom moved and the spins started along c. All the others leave it out.", "The magnetic orders were compared without spin–orbit coupling, which is strong on Os, and can change which is lowest."], "caution": "Some of these results are doubtful; see the notes after them.", "structure": {"cell": {"a": 9.745, "b": 6.405, "c": 6.089, "beta": 108.2}, "sites": [["Rb", "4i", 0.3824, 0, 0.1604], ["K", "4i", 0.1952, 0, 0.5885], ["Os", "2a", 0, 0, 0], ["O", "8j", 0.1107, 0.2087, 0.1982]], "relaxed_in": "r²SCAN", "starting_structure": "a calculated one, made by putting other elements into a structure from the Materials Project or the Crystallography Open Database and relaxing it with the learned potential PET-OMat"}, "values": {"magnetic_order": "antiferromagnetic", "kind_of_order_is_decided_in_this_method": false, "net_moment_μB_per_formula_unit": 0.0, "site_moments_μB": {"Os": [0.81, -0.81], "O": [0.14, -0.14]}, "with_spin_orbit": {"sizes_of_spin_moments_μB": {"Os": 0.78}}, "without_it_on_the_same_k_points": {"sizes_of_spin_moments_μB": {"Os": 0.81}}, "list_of_orders": [{"order": "the ground state's order (spins opposed in half of the Os–Os pairs at 5.83 Å and all at 6.09 Å)", "energy_meV_per_magnetic_atom": -0.8}, {"order": "spins opposed in none of the Os–Os pairs at 5.83 Å and all at 6.09 Å", "energy_meV_per_magnetic_atom": -0.7}, {"order": "spins opposed in half of the Os–Os pairs at 5.83 Å and none at 6.09 Å", "energy_meV_per_magnetic_atom": -0.4}, {"order": "parallel spins", "energy_meV_per_magnetic_atom": 0}, {"order": "spins opposed in all of the Os–Os pairs at 5.83 Å and all at 6.09 Å", "energy_meV_per_magnetic_atom": 0.1}]}, "ground_state": {"method": "r²SCAN", "program": "dft", "energy_above_hull_meV_per_atom": 3}, "notes_on_the_results": {"notes": ["By their coarse meshes of k-points, the list's energies can be several meV off.", "The magnetic order is undecided, since the lowest states are too close to rank with confidence. One of them has a net moment of 2.0 μB per formula unit, and the values are for another. Spins are opposed in half of the Os–Os pairs at 5.83 Å and in all at 6.09 Å. The spins form alternating (1 1 −1) layers, 4.3 Å apart.", "This is the lowest state found from seven collinear starts. The list's distances and energies, per Os, are from rougher runs with fewer k-points, on the structure relaxed from parallel spins. With the full k-points, and relaxed only where that promised a gain, this state lies 0.8 meV per Os below parallel spins. Relaxing this order promised next to no gain, so its structure is the one to which the parallel start relaxed. The gap depends on the order: in r²SCAN and on the same k-points, another state, with a net moment of 2.0 μB per formula unit, has a gap that is 0.14 eV narrower. The list leaves out further states, from +0.3 up.", "Without a U, the gap in r²SCAN of a compound with moments on an open d shell can be several times too narrow."]}}